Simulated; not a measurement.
{"formula": "BaAs2", "space_group": "Pc", "property": "point defect", "of": {"defect": "Si on As's site", "site": ["As", "2a", 0.1051, 0.4885, 0.2394]}, "method": {"name": "HSE06 supercell at one k-point, with the atoms held where r²SCAN+rVV10 left them after a search in PBEsol, and corrected for its size", "program": "VASP 6.6.1, with our DFT code for the band gap and the permittivities, and pydefect 0.10.1 for the correction", "known_error": "Only two deep acceptors' levels were checked, which were 0.06 and 0.13 eV deeper than measured."}, "notes": ["Only the nearest neighbours are listed, so longer bonds may be left out."], "caution": "Some of these results are doubtful; see the notes after them.", "structure": {"cell": {"a": 6.58, "b": 12.606, "c": 8.099, "beta": 127.96}, "sites": [["Ba", "2a", 0, 0.0771, 0], ["Ba", "2a", 0.2791, 0.2741, 0.5697], ["Ba", "2a", 0.5516, 0.4163, 0.2027], ["As", "2a", 0.1051, 0.4885, 0.2394], ["As", "2a", 0.4305, 0.0777, 0.9055], ["As", "2a", 0.5727, 0.1083, 0.4622], ["As", "2a", 0.7189, 0.155, 0.2526], ["As", "2a", 0.8529, 0.3439, 1.0026], ["As", "2a", 0.898, 0.3467, 0.7138]], "relaxed_in": "r²SCAN+rVV10", "starting_structure": "a measured one from the Crystallography Open Database"}, "values": {"host_band_gap_eV": 0.82, "stable_charges": [0, -1], "transition_levels": [{"charges": "0/-1", "above_valence_band_eV": null, "below_conduction_band_eV": null}]}, "ground_state": {"method": "r²SCAN+rVV10", "program": "our DFT code", "energy_above_hull_meV_per_atom": 0, "magnetic_order": "none"}, "notes_on_the_results": {"notes": ["Charges from +3 to −1 were calculated, in a supercell of 54 atoms whose images lie 10.4 Å apart. There, at one mean-value k-point, away from Γ, VASP relaxed 19 defect structures with PBEsol, and then, with r²SCAN+rVV10, the best at each charge that the defect held. A relaxation stops, often at its first step in the second functional, once it is predicted to gain under 4 meV more in the first or 8 meV in the second, and that gain is counted. One that runs out of steps may have up to 50 meV left. The size correction (after Kumagai and Oba) uses a static permittivity of 16 to 22 by axis. Of three sites it is on the one that is lowest at a charge of −1, by 0.12 and 0.29 eV in PBEsol. Its other charges were started only there, and on another site its levels may differ. Of the six sites that As has, only three were calculated.", "VASP then ran HSE06 on five of the defect's structures and on the perfect cell, with the atoms held. Those are the states that were stable in r²SCAN or might become so, and the hybrid hasn't tested any other charge. The valence-band top is the perfect cell's highest level, moved by r²SCAN's step from its k-point to the true top, and the gap of 0.8 eV is HSE06's by our DFT code.", "A carrier is widely spread in the hybrid. In so small a cell its exchange with itself and the size correction then make its level too deep, so that isn't settled. In our tests such acceptors came out 0.15 to 0.35 eV deeper than measured.", "As the Fermi level rises through the gap, the defect's charge goes from 0 to −1. (0/−1) isn't settled, and came out 0.23 eV above the valence-band top and 0.59 eV below the conduction-band bottom. No positive state was found to be stable in the gap (though the crossing (+2/0) lies only 0.01 eV inside the valence band).", "Counting from the valence-band top, the study from r²SCAN+rVV10's energies, in the same gap, has (0/−1) shallow, about 0.034 eV from the valence-band top by a hydrogen-like model.", "At a charge of −1, it has 2 As at 2.34 to 2.37 Å, where As had 2 As at 2.42 Å. At a charge of 0, with one unpaired electron and 39% of the atoms' spin on one Si and three As, it has 2 As at 2.33 to 2.37 Å, where As had 2 As at 2.42 Å.", "At a charge of 0 a carrier has a wide orbital, which in so small a cell gains up to 0.08 eV too much by exchange with itself, so it may be bound that much less.", "The remaining notes are on the crystal's structure and ground state.", "At its size, the gap in r²SCAN+rVV10 is typically 20 to 40% too narrow, by our tests, and can be under half the real one."]}, "run_times": {"this_property": ["Our DFT code, r²SCAN single point (18 atoms, 18 k-points): 29 s on 4 vCPUs (AMD EPYC).", "Our DFT code, r²SCAN single point (18 atoms, 80 k-points): 26 s on 16 vCPUs (AMD EPYC).", "Our DFT code, r²SCAN single point with band energies, 2 runs (18 atoms, 48 k-points): 47 s (bands at 21 k-points) and 56 s (bands at 108 k-points) on 16 vCPUs (AMD EPYC).", "Our DFT code, r²SCAN single point with band energies (18 atoms, 40 k-points, bands at 4 k-points): 43 s on 4 vCPUs (AMD EPYC).", "Our DFT code, HSE06 single point with band energies (18 atoms, 32 k-points, bands at 5 k-points): 5.3 min on 32 vCPUs (AMD EPYC).", "Our DFT code, r²SCAN DFPT Γ-point phonons, permittivity and Born charges with their ground state (18 atoms, 80 k-points, 196-point k-mesh for the density and further k-points of its own for the field's response): 11 min on 16 vCPUs (AMD EPYC).", "pydefect, finite-size charge corrections, 24 runs: 2 to 4 s each on 4 vCPUs (AMD EPYC), summing to 63 s.", "Its runs, timed or not, include those on the perfect crystal, and the semilocal search for the defect's structures."]}}